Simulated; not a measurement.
{"formula": "Gd2Zn17", "space_group": "P6_3/mmc", "property": "orbital make-up of the electronic states", "method": {"name": "r²SCAN, with Löwdin's projections of the states", "program": "our DFT code", "known_error": "In our tests on 61 crystals, our DFT code and VASP agreed within 0.05 eV on a centre and 1 point on a share nine times in ten, but another choice of orbitals often changes a share by 10 to 60% of itself, and typically moves a centre by 0.1 eV, or by 0.3 for an early metal's d and 0.7 for a metal's p."}, "notes": ["Our DFT code projects the states on free atoms' orbitals, made orthogonal by Löwdin's method, and our own script averages over energy, so counts and shares are approximate.", "A shell's centre is the mean energy of the middle 80% of its filled states, over all its element's atoms, and its marks are the means around their 10% and 90% points. Its count includes its share of the bonds, so a formally empty shell has one too.", "In our tests against measurement (in arXiv:1505.05245 and arXiv:2007.11150), r²SCAN put the d states of Zn and Cd 1.6 to 3.2 eV too high.", "r²SCAN puts Gd's filled 4f states about 3 eV too high, and its empty ones too low.", "Energies are from the Fermi level, and states are counted down to −12 eV, or −17 for Gd 5d and Zn 3d. A shell may have gaps between its marks, so its centre is a mean and needn't be a level. Weight in a distant band can pull a mark far out, and the centre too.", "Densities of states are of both spins, and are converged to about 5%, except beside narrow peaks and in dips. Those at the Fermi level are averaged over about 0.1 eV, so beside a steep edge they take in its tail.", "The d shell of Gd is wide enough to take in part of the neighbours' states, so its weight in the filled states and at the Fermi level can be too high.", "These states are calculated without spin–orbit coupling, which would split Gd 4f.", "The remaining notes are on the crystal's structure and ground state.", "r²SCAN can choose the wrong magnetic order in a metal."], "caution": "Some of these results are doubtful; see the notes after them.", "values": {"filled_shells": {"Gd 5d": {"electrons_per_atom": 3.2, "centre_eV": -2.16, "lower_mark_eV": -6.8, "upper_mark_eV": -0.4}, "Gd 4f": {"electrons_per_atom": 7.0, "centre_eV": -5.49, "lower_mark_eV": -5.6, "upper_mark_eV": -5.4}, "Zn 3d": {"electrons_per_atom": 10.0, "centre_eV": -7.76, "lower_mark_eV": -8.5, "upper_mark_eV": -7.2}}, "states_at_the_fermi_level_per_eV_per_atom": 0.22, "mean_states_per_eV_per_atom_in_ranges_from_the_fermi_level": {"−1.5 to 0 eV": 0.33, "−0.3 to 0 eV": 0.26, "0 to 0.3 eV": 0.2, "0 to 1.5 eV": 0.29}, "shares_at_the_fermi_level_percent": {"Gd 5d": 32, "Zn 3d": 2, "Gd 4f": 2, "the rest": 64}, "states_at_the_fermi_level_per_eV_per_atom_of_its_element": {"Gd 5d": 0.67, "Gd 4f": 0.036, "Zn 3d": 0.006}}, "structure": {"cell": {"a": 8.882, "c": 8.654}, "sites": [["Gd", "2b", 0, 0, 0.25], ["Gd", "2c", "1/3", "2/3", 0.25], ["Zn", "4f", "1/3", "2/3", 0.6018], ["Zn", "6g", 0.5, 0, 0], ["Zn", "12j", 0.3701, 0.0405, 0.25], ["Zn", "12k", 0.1624, 0.3248, 0.0195]], "relaxed_in": "r²SCAN", "starting_structure": "a calculated one from the Materials Project"}, "ground_state": {"method": "r²SCAN", "program": "our DFT code", "energy_above_hull_meV_per_atom": 0, "magnetic_order": "ferrimagnetic", "kind_of_order_is_decided_in_this_method": false}, "notes_on_the_results": {"notes": ["Within 1.5 eV of the Fermi level the density of states, per eV and atom and averaged over about 0.1 eV, is highest (1.36) at the upper end of that range. Within 1.5 eV of the Fermi level it is lowest (0.18) at +0.60 eV.", "The rest of the states lies in shells that aren't named, such as most elements' outer s, or in no orbital, as between the atoms. At the Fermi level it is so large that the named shells are a poor description. Most metals' empty p shells aren't projected on, so their neighbours' counts and shares take in part of that weight.", "The remaining notes are on the crystal's structure and ground state.", "The magnetic order is undecided, since the lowest states are too close to rank with confidence. Its opposed Gd moments are equal, as in an antiferromagnet, and it counts as ferrimagnetic only because no symmetry relates their sites."]}, "run_times": {"this_property": ["Our DFT code, r²SCAN single point with density of states, 2 runs (38 atoms, 648-point k-mesh for the density of states, spin-polarised): 7.2 min (100 k-points) and 10 min (7×7×7 k-mesh) on 16 vCPUs (Intel Xeon).", "Our DFT code, r²SCAN single point with density of states (38 atoms, 100 k-points, 648-point k-mesh for the density of states, spin-polarised): 8.4 min on 32 vCPUs (Intel Xeon).", "Together these used 9.2 vCPU-hours."]}}